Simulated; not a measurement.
{"material": "amorphous Nb₀.₈Ge₀.₂O₂.₄ on 4H-SiC", "family": "amorphous insulators on GaN and silicon carbide", "design": {"channel": "4H-SiC", "host": "Nb", "guest": "Ge", "share": 0.2, "nitrogen": 0}, "what": "one periodic stack of amorphous Nb₀.₈Ge₀.₂O₂.₄ and 4H-SiC(0001), with two interfaces", "formula": "Nb24C120Ge6H24O84Si120", "method": "Quenched from the melt with the learned potential PET-MAD, and partly relaxed in r²SCAN with the channel's inner planes held. The barriers use this stack's line-up, HSE06 edges for the channel, and dielectric-dependent PBE0 edges for the vibrating glass. The channel is two mirrored halves, whose backs are capped with hydrogen and face each other across a gap.", "check_against_measurements": {"summary": "Barriers for holes were compared with 18 photoemission values from three groups, mostly of simple oxides on GaN. A change of insulator within one group's values was 0.63 eV off, against 1.03 eV for predicting no change, but among the metal oxides alone it was hardly better than predicting no change. Barriers for electrons failed the same check (1.6 eV off, no better than no change), and oxynitrides, the interface's own dipole and the other properties are unchecked.", "properties": {"barrier for holes": {"bar": "missed, with an error in a change of 0.63 eV, where 0.5 was allowed and predicting no change gives 1.03", "least_change_taken_as_resolved": "0.65 eV"}}, "failed": {"barrier for electrons": "an error in a change of 1.63 eV, against a bar of 0.50 and 1.60 for predicting no change"}}, "known_limit": "Against 12 measured cases on GaN and SiC, ten of this method's conduction edges were within about 0.8 eV, as often high as low. MgO's was about 3 eV too low, and that of an oxide of Al and Ti 1.5 eV too high. So a change in the barrier for electrons between insulators was no better than predicting none.", "caveats": ["By our own rule, a cell is partly crystallised if its cations' strongest Bragg peak is over half a perfect crystal's. Glassy ones have 0.15 to 0.4 of it, and some lie between.", "The hybrid's gaps of these glasses can miss those of real films by about 2 eV either way. Silica's is 9.9 eV against a measured 8.9 (Afanas'ev and Stesmans, 2000), and MgO's barriers on GaN are 2.3 eV for holes and 0.1 for electrons, against a measured 1.2 and 2.8 (Supardan and colleagues, 2019)."], "quench_ps": 13.8, "partly_crystallised": false, "strongest_bragg_peak_of_the_cations": 0.306, "barriers_ev": {"electrons": 0.163, "holes": 2.324}, "r2scan_gap_at_one_k_point_ev": 2.118, "largest_force_left_ev_angstrom": 0.061, "structure_from_learned_potential": {"lattice_angstrom": [[9.228, 5.328, 0.0], [-9.228, 5.328, 0.0], [0.0, 0.0, 51.612]], "sites_fractional": [["Si", 0.9987, 0.5011, 0.5313], ["Si", 0.1681, 0.8339, 0.5294], ["Si", 0.9977, 0.9969, 0.5306], ["Si", 0.1605, 0.3294, 0.5322], ["Si", 0.3369, 0.6688, 0.5304], ["Si", 0.3311, 0.163, 0.5305], ["Si", 0.4968, 0.4981, 0.5319], ["Si", 0.6675, 0.8341, 0.5303], ["Si", 0.5047, 0.003, 0.5308], ["Si", 0.669, 0.3305, 0.5317], ["Si", 0.8349, 0.6672, 0.5314], ["Si", 0.8325, 0.1665, 0.5315], ["C", 0.1678, 0.666, 0.5189], ["C", 0.3352, 0.9994, 0.5186], ["C", 0.165, 0.1653, 0.5192], ["C", 0.3304, 0.497, 0.5196], ["C", 0.5021, 0.8348, 0.5184], ["C", 0.5001, 0.3326, 0.5203], ["C", 0.6657, 0.6647, 0.5194], ["C", 0.8332, 0.0, 0.5187], ["C", 0.6685, 0.1672, 0.5181], ["C", 0.8324, 0.5, 0.5192], ["C", 0.0005, 0.8326, 0.5182], ["C", 0.9983, 0.3342, 0.5193], ["Si", 0.1667, 0.6662, 0.4822], ["Si", 0.3338, 1.0, 0.482], ["Si", 0.1662, 0.1665, 0.4824], ["Si", 0.3325, 0.4991, 0.4826], ["Si", 0.5006, 0.8339, 0.482], ["Si", 0.5002, 0.3335, 0.4828], ["Si", 0.6664, 0.666, 0.4825], ["Si", 0.833, 0.0001, 0.4822], ["Si", 0.6673, 0.1669, 0.4821], ["Si", 0.833, 0.4997, 0.4825], ["Si", 0.9999, 0.8332, 0.4819], ["Si", 0.9995, 0.3336, 0.4826], ["C", 0.1667, 0.5, 0.4701], ["C", 0.3333, 0.8333, 0.4701], ["C", 0.1667, 1.0, 0.4701], ["C", 0.3333, 0.3333, 0.4701], ["C", 0.5, 0.6667, 0.4701], ["C", 0.5, 0.1667, 0.4701], ["C", 0.6667, 0.5, 0.4701], ["C", 0.8333, 0.8333, 0.4701], ["C", 0.6667, 1.0, 0.4701], ["C", 0.8333, 0.3333, 0.4701], ["C", 0.0, 0.6667, 0.4701], ["C", 0.0, 0.1667, 0.4701], ["Si", 0.1667, 0.5, 0.4334], ["Si", 0.3333, 0.8333, 0.4334], ["Si", 0.1667, 1.0, 0.4334], ["Si", 0.3333, 0.3333, 0.4334], ["Si", 0.5, 0.6667, 0.4334], ["Si", 0.5, 0.1667, 0.4334], ["Si", 0.6667, 0.5, 0.4334], ["Si", 0.8333, 0.8333, 0.4334], ["Si", 0.6667, 1.0, 0.4334], ["Si", 0.8333, 0.3333, 0.4334], ["Si", 0.0, 0.6667, 0.4334], ["Si", 0.0, 0.1667, 0.4334], ["C", 0.1667, 0.6667, 0.4212], ["C", 0.3333, 0.0, 0.4212], ["C", 0.1667, 0.1667, 0.4212], ["C", 0.3333, 0.5, 0.4212], ["C", 0.5, 0.8333, 0.4212], ["C", 0.5, 0.3333, 0.4212], ["C", 0.6667, 0.6667, 0.4212], ["C", 0.8333, 0.0, 0.4212], ["C", 0.6667, 0.1667, 0.4212], ["C", 0.8333, 0.5, 0.4212], ["C", 0.0, 0.8333, 0.4212], ["C", 0.0, 0.3333, 0.4212], ["Si", 0.1667, 0.6667, 0.3846], ["Si", 0.3333, 0.0, 0.3846], ["Si", 0.1667, 0.1667, 0.3846], ["Si", 0.3333, 0.5, 0.3846], ["Si", 0.5, 0.8333, 0.3846], ["Si", 0.5, 0.3333, 0.3846], ["Si", 0.6667, 0.6667, 0.3846], ["Si", 0.8333, 0.0, 0.3846], ["Si", 0.6667, 0.1667, 0.3846], ["Si", 0.8333, 0.5, 0.3846], ["Si", 0.0, 0.8333, 0.3846], ["Si", 0.0, 0.3333, 0.3846], ["C", 1.0, 0.5, 0.3725], ["C", 0.1667, 0.8333, 0.3725], ["C", 0.0, 0.0, 0.3725], ["C", 0.1667, 0.3333, 0.3725], ["C", 0.3333, 0.6667, 0.3725], ["C", 0.3333, 0.1667, 0.3725], ["C", 0.5, 0.5, 0.3725], ["C", 0.6667, 0.8333, 0.3725], ["C", 0.5, 1.0, 0.3725], ["C", 0.6667, 0.3333, 0.3725], ["C", 0.8333, 0.6667, 0.3725], ["C", 0.8333, 0.1667, 0.3725], ["Si", 1.0, 0.5, 0.3358], ["Si", 0.1667, 0.8333, 0.3358], ["Si", 0.0, 0.0, 0.3358], ["Si", 0.1667, 0.3333, 0.3358], ["Si", 0.3333, 0.6667, 0.3358], ["Si", 0.3333, 0.1667, 0.3358], ["Si", 0.5, 0.5, 0.3358], ["Si", 0.6667, 0.8333, 0.3358], ["Si", 0.5, 1.0, 0.3358], ["Si", 0.6667, 0.3333, 0.3358], ["Si", 0.8333, 0.6667, 0.3358], ["Si", 0.8333, 0.1667, 0.3358], ["C", 0.1667, 0.6667, 0.3236], ["C", 0.3333, 0.0, 0.3236], ["C", 0.1667, 0.1667, 0.3236], ["C", 0.3333, 0.5, 0.3236], ["C", 0.5, 0.8333, 0.3236], ["C", 0.5, 0.3333, 0.3236], ["C", 0.6667, 0.6667, 0.3236], ["C", 0.8333, 0.0, 0.3236], ["C", 0.6667, 0.1667, 0.3236], ["C", 0.8333, 0.5, 0.3236], ["C", 0.0, 0.8333, 0.3236], ["C", 0.0, 0.3333, 0.3236], ["H", 0.1667, 0.6667, 0.3029], ["H", 0.3333, 0.0, 0.3029], ["H", 0.1667, 0.1667, 0.3029], ["H", 0.3333, 0.5, 0.3029], ["H", 0.5, 0.8333, 0.3029], ["H", 0.5, 0.3333, 0.3029], ["H", 0.6667, 0.6667, 0.3029], ["H", 0.8333, 0.0, 0.3029], ["H", 0.6667, 0.1667, 0.3029], ["H", 0.8333, 0.5, 0.3029], ["H", 0.0, 0.8333, 0.3029], ["H", 0.0, 0.3333, 0.3029], ["Si", 0.0032, 0.5096, 0.9989], ["Si", 0.1688, 0.8381, 0.0011], ["Si", 0.9976, 0.0047, 0.9991], ["Si", 0.1638, 0.3388, 1.0], ["Si", 0.3358, 0.6781, 0.9981], ["Si", 0.3328, 0.1678, 0.0003], ["Si", 0.5012, 0.5041, 0.9998], ["Si", 0.6642, 0.8343, 0.0013], ["Si", 0.5022, 0.0037, 0.0024], ["Si", 0.6649, 0.3352, 0.9993], ["Si", 0.8328, 0.6711, 0.0005], ["Si", 0.8333, 0.1723, 1.0], ["C", 0.1685, 0.6711, 0.0124], ["C", 0.3343, 0.0038, 0.0131], ["C", 0.1661, 0.1702, 0.0115], ["C", 0.3338, 0.5062, 0.0104], ["C", 0.5004, 0.8361, 0.0131], ["C", 0.4992, 0.3362, 0.0118], ["C", 0.6663, 0.6688, 0.0131], ["C", 0.8318, 0.003, 0.012], ["C", 0.6681, 0.1724, 0.0126], ["C", 0.8326, 0.5027, 0.0111], ["C", 0.0, 0.8385, 0.0117], ["C", 0.9992, 0.3401, 0.0121], ["Si", 0.1672, 0.6669, 0.0486], ["Si", 0.3333, 0.0005, 0.0492], ["Si", 0.1664, 0.1671, 0.0485], ["Si", 0.3333, 0.5015, 0.048], ["Si", 0.4996, 0.8331, 0.0492], ["Si", 0.5, 0.3339, 0.0486], ["Si", 0.6665, 0.6668, 0.0491], ["Si", 0.8332, 0.0005, 0.0487], ["Si", 0.6674, 0.1682, 0.049], ["Si", 0.8332, 0.5001, 0.0483], ["Si", 0.9998, 0.8344, 0.0486], ["Si", 0.9999, 0.335, 0.0486], ["C", 0.1667, 0.5, 0.0609], ["C", 0.3333, 0.8333, 0.0609], ["C", 0.1667, 1.0, 0.0609], ["C", 0.3333, 0.3333, 0.0609], ["C", 0.5, 0.6667, 0.0609], ["C", 0.5, 0.1667, 0.0609], ["C", 0.6667, 0.5, 0.0609], ["C", 0.8333, 0.8333, 0.0609], ["C", 0.6667, 1.0, 0.0609], ["C", 0.8333, 0.3333, 0.0609], ["C", 0.0, 0.6667, 0.0609], ["C", 0.0, 0.1667, 0.0609], ["Si", 0.1667, 0.5, 0.0976], ["Si", 0.3333, 0.8333, 0.0976], ["Si", 0.1667, 1.0, 0.0976], ["Si", 0.3333, 0.3333, 0.0976], ["Si", 0.5, 0.6667, 0.0976], ["Si", 0.5, 0.1667, 0.0976], ["Si", 0.6667, 0.5, 0.0976], ["Si", 0.8333, 0.8333, 0.0976], ["Si", 0.6667, 1.0, 0.0976], ["Si", 0.8333, 0.3333, 0.0976], ["Si", 0.0, 0.6667, 0.0976], ["Si", 0.0, 0.1667, 0.0976], ["C", 0.1667, 0.6667, 0.1098], ["C", 0.3333, 0.0, 0.1098], ["C", 0.1667, 0.1667, 0.1098], ["C", 0.3333, 0.5, 0.1098], ["C", 0.5, 0.8333, 0.1098], ["C", 0.5, 0.3333, 0.1098], ["C", 0.6667, 0.6667, 0.1098], ["C", 0.8333, 0.0, 0.1098], ["C", 0.6667, 0.1667, 0.1098], ["C", 0.8333, 0.5, 0.1098], ["C", 0.0, 0.8333, 0.1098], ["C", 0.0, 0.3333, 0.1098], ["Si", 0.1667, 0.6667, 0.1464], ["Si", 0.3333, 0.0, 0.1464], ["Si", 0.1667, 0.1667, 0.1464], ["Si", 0.3333, 0.5, 0.1464], ["Si", 0.5, 0.8333, 0.1464], ["Si", 0.5, 0.3333, 0.1464], ["Si", 0.6667, 0.6667, 0.1464], ["Si", 0.8333, 0.0, 0.1464], ["Si", 0.6667, 0.1667, 0.1464], ["Si", 0.8333, 0.5, 0.1464], ["Si", 0.0, 0.8333, 0.1464], ["Si", 0.0, 0.3333, 0.1464], ["C", 1.0, 0.5, 0.1584], ["C", 0.1667, 0.8333, 0.1584], ["C", 0.0, 0.0, 0.1584], ["C", 0.1667, 0.3333, 0.1584], ["C", 0.3333, 0.6667, 0.1584], ["C", 0.3333, 0.1667, 0.1584], ["C", 0.5, 0.5, 0.1584], ["C", 0.6667, 0.8333, 0.1584], ["C", 0.5, 1.0, 0.1584], ["C", 0.6667, 0.3333, 0.1584], ["C", 0.8333, 0.6667, 0.1584], ["C", 0.8333, 0.1667, 0.1584], ["Si", 1.0, 0.5, 0.1951], ["Si", 0.1667, 0.8333, 0.1951], ["Si", 0.0, 0.0, 0.1951], ["Si", 0.1667, 0.3333, 0.1951], ["Si", 0.3333, 0.6667, 0.1951], ["Si", 0.3333, 0.1667, 0.1951], ["Si", 0.5, 0.5, 0.1951], ["Si", 0.6667, 0.8333, 0.1951], ["Si", 0.5, 1.0, 0.1951], ["Si", 0.6667, 0.3333, 0.1951], ["Si", 0.8333, 0.6667, 0.1951], ["Si", 0.8333, 0.1667, 0.1951], ["C", 0.1667, 0.6667, 0.2074], ["C", 0.3333, 0.0, 0.2074], ["C", 0.1667, 0.1667, 0.2074], ["C", 0.3333, 0.5, 0.2074], ["C", 0.5, 0.8333, 0.2074], ["C", 0.5, 0.3333, 0.2074], ["C", 0.6667, 0.6667, 0.2074], ["C", 0.8333, 0.0, 0.2074], ["C", 0.6667, 0.1667, 0.2074], ["C", 0.8333, 0.5, 0.2074], ["C", 0.0, 0.8333, 0.2074], ["C", 0.0, 0.3333, 0.2074], ["H", 0.1667, 0.6667, 0.2281], ["H", 0.3333, 0.0, 0.2281], ["H", 0.1667, 0.1667, 0.2281], ["H", 0.3333, 0.5, 0.2281], ["H", 0.5, 0.8333, 0.2281], ["H", 0.5, 0.3333, 0.2281], ["H", 0.6667, 0.6667, 0.2281], ["H", 0.8333, 0.0, 0.2281], ["H", 0.6667, 0.1667, 0.2281], ["H", 0.8333, 0.5, 0.2281], ["H", 0.0, 0.8333, 0.2281], ["H", 0.0, 0.3333, 0.2281], ["Nb", 0.9292, 0.6718, 0.7908], ["O", 0.8527, 0.682, 0.563], ["O", 0.2497, 0.2229, 0.8219], ["O", 0.1653, 0.8288, 0.5618], ["O", 0.9133, 0.2067, 0.9148], ["Nb", 0.7895, 0.9275, 0.7836], ["Nb", 0.1188, 0.6989, 0.9423], ["O", 0.8232, 0.6779, 0.9687], ["O", 0.9195, 0.9562, 0.9021], ["O", 0.5347, 0.9733, 0.6105], ["O", 0.1545, 0.2152, 0.9259], ["O", 0.2025, 0.072, 0.7458], ["Nb", 0.6456, 0.7944, 0.8964], ["O", 0.409, 0.3371, 0.8668], ["O", 0.6349, 0.2934, 0.8488], ["O", 0.4105, 0.978, 0.7578], ["Nb", 0.361, 0.8304, 0.6224], ["O", 0.774, 0.494, 0.78], ["O", 0.3567, 0.0746, 0.8453], ["O", 0.1014, 0.378, 0.8206], ["O", 0.6692, 0.9368, 0.9262], ["O", 0.6783, 0.2195, 0.7571], ["O", 0.8969, 0.018, 0.6076], ["O", 0.3449, 0.7099, 0.9669], ["O", 0.9174, 0.7534, 0.8224], ["Nb", 0.8534, 0.8532, 0.5899], ["O", 0.0285, 0.7831, 0.924], ["O", 0.9999, 0.523, 0.5632], ["O", 0.9443, 0.005, 0.849], ["O", 0.3765, 0.8372, 0.6583], ["O", 0.4644, 0.1178, 0.6837], ["Nb", 0.2836, 0.6519, 0.8947], ["Nb", 0.2927, 0.2936, 0.8963], ["Nb", 0.3183, 0.1292, 0.5981], ["O", 0.1587, 0.6785, 0.6093], ["Nb", 0.1851, 0.5903, 0.8271], ["O", 0.6854, 0.8099, 0.8161], ["Nb", 0.4569, 0.2729, 0.8351], ["O", 0.2421, 0.8692, 0.7104], ["O", 0.3494, 0.8386, 0.8774], ["Ge", 0.9047, 0.826, 0.8517], ["O", 0.668, 0.8252, 0.5628], ["Ge", 0.389, 0.9302, 0.8479], ["O", 0.1132, 0.5668, 0.9149], ["O", 0.3417, 0.1608, 0.9684], ["Ge", 0.065, 0.9176, 0.9001], ["O", 0.1376, 0.3139, 0.5634], ["O", 0.0306, 0.8143, 0.8716], ["Ge", 0.7091, 0.188, 0.8384], ["Ge", 0.6702, 0.6716, 0.9543], ["Nb", 0.4947, 0.8883, 0.9412], ["O", 0.5118, 0.0069, 0.971], ["Nb", 0.0746, 0.1982, 0.8292], ["O", 0.0771, 0.7699, 0.7664], ["Nb", 0.6498, 0.1658, 0.5882], ["O", 0.2301, 0.0739, 0.8978], ["O", 0.5203, 0.017, 0.5621], ["O", 0.2756, 0.7987, 0.8257], ["O", 0.8382, 0.7914, 0.7749], ["O", 0.5182, 0.2236, 0.6056], ["Nb", 0.4161, 0.9446, 0.6914], ["O", 0.3031, 0.8151, 0.925], ["Nb", 0.5028, 0.6669, 0.5843], ["O", 0.7736, 0.2486, 0.8069], ["Nb", 0.041, 0.6867, 0.5849], ["O", 0.5574, 0.4963, 0.8273], ["Nb", 0.6152, 0.0217, 0.751], ["O", 0.6472, 0.3226, 0.9672], ["O", 0.5894, 0.9019, 0.7792], ["O", 0.8306, 0.1662, 0.5632], ["O", 0.9826, 0.9832, 0.5621], ["O", 0.4864, 0.6875, 0.8709], ["O", 0.2894, 0.4649, 0.8984], ["O", 0.729, 0.7275, 0.8652], ["O", 0.0146, 0.5404, 0.9673], ["O", 0.0298, 0.5858, 0.8069], ["O", 0.9462, 0.0821, 0.8012], ["O", 0.1668, 0.5705, 0.8623], ["O", 0.5119, 0.076, 0.9258], ["O", 0.4863, 0.5076, 0.5644], ["O", 0.3225, 0.1462, 0.562], ["O", 0.671, 0.7163, 0.6046], ["O", 0.4592, 0.7158, 0.9169], ["O", 0.5136, 0.2563, 0.7998], ["O", 0.3736, 0.6128, 0.8206], ["Nb", 0.9105, 0.1216, 0.8833], ["O", 0.1409, 0.3315, 0.9685], ["O", 0.5569, 0.9533, 0.7157], ["Nb", 0.5533, 0.6589, 0.8361], ["O", 0.9906, 0.0212, 0.9672], ["O", 0.9632, 0.7814, 0.6062], ["O", 0.8645, 0.2161, 0.8551], ["O", 0.1926, 0.1879, 0.6069], ["O", 0.0869, 0.3698, 0.6143], ["Ge", 0.6807, 0.306, 0.7861], ["Nb", 0.491, 0.2131, 0.9434], ["O", 0.6784, 0.317, 0.563], ["O", 0.1113, 0.2323, 0.8701], ["O", 0.272, 0.9518, 0.6136], ["Nb", 0.2264, 0.9253, 0.7459], ["O", 0.8446, 0.1773, 0.9687], ["O", 0.401, 0.675, 0.613], ["O", 0.6473, 0.8133, 0.9692], ["O", 0.5719, 0.0051, 0.8383], ["O", 0.8013, 0.0292, 0.7517], ["O", 0.8101, 0.223, 0.6072], ["O", 0.6921, 0.6839, 0.9215], ["Nb", 0.0093, 0.2268, 0.5939], ["O", 0.5203, 0.5149, 0.9678], ["Nb", 0.0019, 0.1797, 0.947], ["O", 0.7129, 0.9705, 0.8786], ["O", 0.1706, 0.8392, 0.9698], ["O", 0.3636, 0.6831, 0.5618], ["O", 0.4589, 0.3226, 0.9198]]}, "structure_after_r2scan": {"lattice_angstrom": [[9.228, 5.328, 0.0], [-9.228, 5.328, 0.0], [0.0, 0.0, 51.612]], "sites_fractional": [["Si", 0.9988, 0.5011, 0.531], ["Si", 0.1682, 0.834, 0.5293], ["Si", 0.998, 0.9972, 0.5306], ["Si", 0.1603, 0.3292, 0.532], ["Si", 0.3371, 0.6688, 0.5303], ["Si", 0.3311, 0.1636, 0.5304], ["Si", 0.497, 0.4984, 0.5316], ["Si", 0.6675, 0.8342, 0.5302], ["Si", 0.5046, 0.0033, 0.5306], ["Si", 0.669, 0.331, 0.5315], ["Si", 0.8352, 0.6673, 0.5312], ["Si", 0.8326, 0.1667, 0.5312], ["C", 0.1682, 0.6663, 0.5189], ["C", 0.3351, 0.9997, 0.5186], ["C", 0.1651, 0.1654, 0.5191], ["C", 0.3303, 0.497, 0.5195], ["C", 0.5022, 0.8353, 0.5184], ["C", 0.5003, 0.3329, 0.5201], ["C", 0.666, 0.6651, 0.5194], ["C", 0.8333, 0.0002, 0.5187], ["C", 0.6684, 0.1674, 0.518], ["C", 0.8324, 0.5001, 0.519], ["C", 0.0008, 0.833, 0.5182], ["C", 0.9985, 0.3344, 0.5191], ["Si", 0.1669, 0.6662, 0.4822], ["Si", 0.3337, 0.9999, 0.482], ["Si", 0.1661, 0.1664, 0.4824], ["Si", 0.3324, 0.4989, 0.4826], ["Si", 0.5007, 0.8341, 0.4821], ["Si", 0.5002, 0.3335, 0.4827], ["Si", 0.6665, 0.666, 0.4825], ["Si", 0.833, 0.0001, 0.4822], ["Si", 0.6673, 0.1669, 0.4821], ["Si", 0.8329, 0.4997, 0.4824], ["Si", 0.9999, 0.8332, 0.482], ["Si", 0.9995, 0.3336, 0.4825], ["C", 0.1667, 0.5, 0.4701], ["C", 0.3333, 0.8333, 0.4701], ["C", 0.1667, 1.0, 0.4701], ["C", 0.3333, 0.3333, 0.4701], ["C", 0.5, 0.6667, 0.4701], ["C", 0.5, 0.1667, 0.4701], ["C", 0.6667, 0.5, 0.4701], ["C", 0.8333, 0.8333, 0.4701], ["C", 0.6667, 1.0, 0.4701], ["C", 0.8333, 0.3333, 0.4701], ["C", 0.0, 0.6667, 0.4701], ["C", 0.0, 0.1667, 0.4701], ["Si", 0.1667, 0.5, 0.4334], ["Si", 0.3333, 0.8333, 0.4334], ["Si", 0.1667, 1.0, 0.4334], ["Si", 0.3333, 0.3333, 0.4334], ["Si", 0.5, 0.6667, 0.4334], ["Si", 0.5, 0.1667, 0.4334], ["Si", 0.6667, 0.5, 0.4334], ["Si", 0.8333, 0.8333, 0.4334], ["Si", 0.6667, 1.0, 0.4334], ["Si", 0.8333, 0.3333, 0.4334], ["Si", 0.0, 0.6667, 0.4334], ["Si", 0.0, 0.1667, 0.4334], ["C", 0.1667, 0.6667, 0.4212], ["C", 0.3333, 0.0, 0.4212], ["C", 0.1667, 0.1667, 0.4212], ["C", 0.3333, 0.5, 0.4212], ["C", 0.5, 0.8333, 0.4212], ["C", 0.5, 0.3333, 0.4212], ["C", 0.6667, 0.6667, 0.4212], ["C", 0.8333, 0.0, 0.4212], ["C", 0.6667, 0.1667, 0.4212], ["C", 0.8333, 0.5, 0.4212], ["C", 0.0, 0.8333, 0.4212], ["C", 0.0, 0.3333, 0.4212], ["Si", 0.1667, 0.6667, 0.3846], ["Si", 0.3333, 0.0, 0.3846], ["Si", 0.1667, 0.1667, 0.3846], ["Si", 0.3333, 0.5, 0.3846], ["Si", 0.5, 0.8333, 0.3846], ["Si", 0.5, 0.3333, 0.3846], ["Si", 0.6667, 0.6667, 0.3846], ["Si", 0.8333, 0.0, 0.3846], ["Si", 0.6667, 0.1667, 0.3846], ["Si", 0.8333, 0.5, 0.3846], ["Si", 0.0, 0.8333, 0.3846], ["Si", 0.0, 0.3333, 0.3846], ["C", 1.0, 0.5, 0.3725], ["C", 0.1667, 0.8333, 0.3725], ["C", 0.0, 0.0, 0.3725], ["C", 0.1667, 0.3333, 0.3725], ["C", 0.3333, 0.6667, 0.3725], ["C", 0.3333, 0.1667, 0.3725], ["C", 0.5, 0.5, 0.3725], ["C", 0.6667, 0.8333, 0.3725], ["C", 0.5, 1.0, 0.3725], ["C", 0.6667, 0.3333, 0.3725], ["C", 0.8333, 0.6667, 0.3725], ["C", 0.8333, 0.1667, 0.3725], ["Si", 1.0, 0.5, 0.3358], ["Si", 0.1667, 0.8333, 0.3358], ["Si", 0.0, 0.0, 0.3358], ["Si", 0.1667, 0.3333, 0.3358], ["Si", 0.3333, 0.6667, 0.3358], ["Si", 0.3333, 0.1667, 0.3358], ["Si", 0.5, 0.5, 0.3358], ["Si", 0.6667, 0.8333, 0.3358], ["Si", 0.5, 1.0, 0.3358], ["Si", 0.6667, 0.3333, 0.3358], ["Si", 0.8333, 0.6667, 0.3358], ["Si", 0.8333, 0.1667, 0.3358], ["C", 0.1667, 0.6667, 0.3236], ["C", 0.3333, 0.0, 0.3236], ["C", 0.1667, 0.1667, 0.3236], ["C", 0.3333, 0.5, 0.3236], ["C", 0.5, 0.8333, 0.3236], ["C", 0.5, 0.3333, 0.3236], ["C", 0.6667, 0.6667, 0.3236], ["C", 0.8333, 0.0, 0.3236], ["C", 0.6667, 0.1667, 0.3236], ["C", 0.8333, 0.5, 0.3236], ["C", 0.0, 0.8333, 0.3236], ["C", 0.0, 0.3333, 0.3236], ["H", 0.1667, 0.6667, 0.3029], ["H", 0.3333, 0.0, 0.3029], ["H", 0.1667, 0.1667, 0.3029], ["H", 0.3333, 0.5, 0.3029], ["H", 0.5, 0.8333, 0.3029], ["H", 0.5, 0.3333, 0.3029], ["H", 0.6667, 0.6667, 0.3029], ["H", 0.8333, 0.0, 0.3029], ["H", 0.6667, 0.1667, 0.3029], ["H", 0.8333, 0.5, 0.3029], ["H", 0.0, 0.8333, 0.3029], ["H", 0.0, 0.3333, 0.3029], ["Si", 0.0043, 0.5047, 0.9993], ["Si", 0.1665, 0.8335, 0.0014], ["Si", 0.9971, 0.9992, 0.9998], ["Si", 0.1636, 0.3327, 0.9994], ["Si", 0.3333, 0.6722, 0.9986], ["Si", 0.3341, 0.1627, 0.0002], ["Si", 0.4996, 0.4987, 0.0001], ["Si", 0.6626, 0.8292, 0.0012], ["Si", 0.4993, 0.9991, 0.0018], ["Si", 0.6663, 0.3322, 0.9998], ["Si", 0.8326, 0.668, 0.0007], ["Si", 0.8333, 0.1665, 0.9994], ["C", 0.1679, 0.6676, 0.0128], ["C", 0.333, 0.999, 0.0133], ["C", 0.167, 0.1663, 0.0112], ["C", 0.3322, 0.5012, 0.0104], ["C", 0.4995, 0.8329, 0.0126], ["C", 0.4994, 0.3323, 0.0119], ["C", 0.6651, 0.665, 0.0131], ["C", 0.8305, 0.998, 0.012], ["C", 0.6677, 0.1674, 0.0122], ["C", 0.8336, 0.5, 0.0111], ["C", 0.9991, 0.8344, 0.0122], ["C", 0.9992, 0.3347, 0.0117], ["Si", 0.1672, 0.6665, 0.0488], ["Si", 0.3331, 0.9997, 0.0493], ["Si", 0.1668, 0.1665, 0.0484], ["Si", 0.3327, 0.5003, 0.0481], ["Si", 0.4995, 0.8329, 0.049], ["Si", 0.4999, 0.333, 0.0486], ["Si", 0.6663, 0.6663, 0.0492], ["Si", 0.8326, 0.9995, 0.0486], ["Si", 0.6674, 0.1671, 0.0488], ["Si", 0.8334, 0.4996, 0.0484], ["Si", 0.9996, 0.8337, 0.0488], ["Si", 0.9998, 0.3338, 0.0484], ["C", 0.1667, 0.5, 0.0609], ["C", 0.3333, 0.8333, 0.0609], ["C", 0.1667, 1.0, 0.0609], ["C", 0.3333, 0.3333, 0.0609], ["C", 0.5, 0.6667, 0.0609], ["C", 0.5, 0.1667, 0.0609], ["C", 0.6667, 0.5, 0.0609], ["C", 0.8333, 0.8333, 0.0609], ["C", 0.6667, 1.0, 0.0609], ["C", 0.8333, 0.3333, 0.0609], ["C", 0.0, 0.6667, 0.0609], ["C", 0.0, 0.1667, 0.0609], ["Si", 0.1667, 0.5, 0.0976], ["Si", 0.3333, 0.8333, 0.0976], ["Si", 0.1667, 1.0, 0.0976], ["Si", 0.3333, 0.3333, 0.0976], ["Si", 0.5, 0.6667, 0.0976], ["Si", 0.5, 0.1667, 0.0976], ["Si", 0.6667, 0.5, 0.0976], ["Si", 0.8333, 0.8333, 0.0976], ["Si", 0.6667, 1.0, 0.0976], ["Si", 0.8333, 0.3333, 0.0976], ["Si", 0.0, 0.6667, 0.0976], ["Si", 0.0, 0.1667, 0.0976], ["C", 0.1667, 0.6667, 0.1098], ["C", 0.3333, 0.0, 0.1098], ["C", 0.1667, 0.1667, 0.1098], ["C", 0.3333, 0.5, 0.1098], ["C", 0.5, 0.8333, 0.1098], ["C", 0.5, 0.3333, 0.1098], ["C", 0.6667, 0.6667, 0.1098], ["C", 0.8333, 0.0, 0.1098], ["C", 0.6667, 0.1667, 0.1098], ["C", 0.8333, 0.5, 0.1098], ["C", 0.0, 0.8333, 0.1098], ["C", 0.0, 0.3333, 0.1098], ["Si", 0.1667, 0.6667, 0.1464], ["Si", 0.3333, 0.0, 0.1464], ["Si", 0.1667, 0.1667, 0.1464], ["Si", 0.3333, 0.5, 0.1464], ["Si", 0.5, 0.8333, 0.1464], ["Si", 0.5, 0.3333, 0.1464], ["Si", 0.6667, 0.6667, 0.1464], ["Si", 0.8333, 0.0, 0.1464], ["Si", 0.6667, 0.1667, 0.1464], ["Si", 0.8333, 0.5, 0.1464], ["Si", 0.0, 0.8333, 0.1464], ["Si", 0.0, 0.3333, 0.1464], ["C", 1.0, 0.5, 0.1584], ["C", 0.1667, 0.8333, 0.1584], ["C", 0.0, 0.0, 0.1584], ["C", 0.1667, 0.3333, 0.1584], ["C", 0.3333, 0.6667, 0.1584], ["C", 0.3333, 0.1667, 0.1584], ["C", 0.5, 0.5, 0.1584], ["C", 0.6667, 0.8333, 0.1584], ["C", 0.5, 1.0, 0.1584], ["C", 0.6667, 0.3333, 0.1584], ["C", 0.8333, 0.6667, 0.1584], ["C", 0.8333, 0.1667, 0.1584], ["Si", 1.0, 0.5, 0.1951], ["Si", 0.1667, 0.8333, 0.1951], ["Si", 0.0, 0.0, 0.1951], ["Si", 0.1667, 0.3333, 0.1951], ["Si", 0.3333, 0.6667, 0.1951], ["Si", 0.3333, 0.1667, 0.1951], ["Si", 0.5, 0.5, 0.1951], ["Si", 0.6667, 0.8333, 0.1951], ["Si", 0.5, 1.0, 0.1951], ["Si", 0.6667, 0.3333, 0.1951], ["Si", 0.8333, 0.6667, 0.1951], ["Si", 0.8333, 0.1667, 0.1951], ["C", 0.1667, 0.6667, 0.2074], ["C", 0.3333, 0.0, 0.2074], ["C", 0.1667, 0.1667, 0.2074], ["C", 0.3333, 0.5, 0.2074], ["C", 0.5, 0.8333, 0.2074], ["C", 0.5, 0.3333, 0.2074], ["C", 0.6667, 0.6667, 0.2074], ["C", 0.8333, 0.0, 0.2074], ["C", 0.6667, 0.1667, 0.2074], ["C", 0.8333, 0.5, 0.2074], ["C", 0.0, 0.8333, 0.2074], ["C", 0.0, 0.3333, 0.2074], ["H", 0.1667, 0.6667, 0.2281], ["H", 0.3333, 0.0, 0.2281], ["H", 0.1667, 0.1667, 0.2281], ["H", 0.3333, 0.5, 0.2281], ["H", 0.5, 0.8333, 0.2281], ["H", 0.5, 0.3333, 0.2281], ["H", 0.6667, 0.6667, 0.2281], ["H", 0.8333, 0.0, 0.2281], ["H", 0.6667, 0.1667, 0.2281], ["H", 0.8333, 0.5, 0.2281], ["H", 0.0, 0.8333, 0.2281], ["H", 0.0, 0.3333, 0.2281], ["Nb", 0.9081, 0.5893, 0.7901], ["O", 0.8532, 0.6813, 0.5629], ["O", 0.2341, 0.151, 0.8213], ["O", 0.1652, 0.8287, 0.5617], ["O", 0.9115, 0.1672, 0.9133], ["Nb", 0.7738, 0.8488, 0.7826], ["Nb", 0.1458, 0.6917, 0.9443], ["O", 0.8224, 0.6753, 0.969], ["O", 0.9105, 0.9032, 0.9007], ["O", 0.5348, 0.9737, 0.6103], ["O", 0.1457, 0.1671, 0.9255], ["O", 0.1888, 0.9941, 0.7563], ["Nb", 0.6342, 0.7469, 0.8954], ["O", 0.3937, 0.2653, 0.8663], ["O", 0.6173, 0.2146, 0.8471], ["O", 0.389, 0.8839, 0.7603], ["Nb", 0.3601, 0.8295, 0.6216], ["O", 0.754, 0.4108, 0.7792], ["O", 0.3379, 0.0008, 0.8442], ["O", 0.0878, 0.3066, 0.8185], ["O", 0.6734, 0.8962, 0.9241], ["O", 0.6473, 0.1336, 0.7557], ["O", 0.8948, 0.0166, 0.6075], ["O", 0.3377, 0.6993, 0.967], ["O", 0.8992, 0.6744, 0.8218], ["Nb", 0.8527, 0.8521, 0.5897], ["O", 0.0303, 0.7405, 0.924], ["O", 0.0002, 0.522, 0.5629], ["O", 0.9375, 0.9382, 0.8482], ["O", 0.3681, 0.8293, 0.6578], ["O", 0.4768, 0.0885, 0.6906], ["Nb", 0.2757, 0.5777, 0.8918], ["Nb", 0.2935, 0.2285, 0.8976], ["Nb", 0.318, 0.1299, 0.5979], ["O", 0.1597, 0.6799, 0.6082], ["Nb", 0.1685, 0.5146, 0.826], ["O", 0.676, 0.7383, 0.8158], ["Nb", 0.4405, 0.1998, 0.8344], ["O", 0.2301, 0.8351, 0.7117], ["O", 0.3267, 0.7663, 0.8763], ["Ge", 0.8891, 0.7564, 0.8503], ["O", 0.6675, 0.8257, 0.5628], ["Ge", 0.3677, 0.8548, 0.8465], ["O", 0.1487, 0.5527, 0.918], ["O", 0.3511, 0.1507, 0.9687], ["Ge", 0.051, 0.8584, 0.8987], ["O", 0.1361, 0.3132, 0.5632], ["O", 0.0152, 0.7499, 0.8711], ["Ge", 0.6907, 0.1069, 0.8371], ["Ge", 0.6664, 0.6579, 0.9546], ["Nb", 0.5063, 0.872, 0.9401], ["O", 0.5025, 0.0022, 0.9701], ["Nb", 0.0577, 0.1254, 0.8277], ["O", 0.0526, 0.6783, 0.7649], ["Nb", 0.6484, 0.1669, 0.5877], ["O", 0.2158, 0.0176, 0.8961], ["O", 0.5201, 0.018, 0.562], ["O", 0.2536, 0.723, 0.8245], ["O", 0.8227, 0.7131, 0.7738], ["O", 0.5188, 0.2241, 0.6055], ["Nb", 0.4051, 0.9063, 0.6928], ["O", 0.3218, 0.8344, 0.928], ["Nb", 0.5038, 0.6661, 0.5838], ["O", 0.7464, 0.1598, 0.8048], ["Nb", 0.0384, 0.6853, 0.5841], ["O", 0.5448, 0.4249, 0.8274], ["Nb", 0.5922, 0.9358, 0.7503], ["O", 0.6559, 0.3165, 0.9674], ["O", 0.5712, 0.8091, 0.7777], ["O", 0.8299, 0.166, 0.5629], ["O", 0.9827, 0.9834, 0.5622], ["O", 0.4755, 0.6262, 0.8704], ["O", 0.2878, 0.4052, 0.8979], ["O", 0.7157, 0.6634, 0.8648], ["O", 0.0248, 0.5303, 0.9679], ["O", 0.0098, 0.5067, 0.8062], ["O", 0.9298, 0.0059, 0.8001], ["O", 0.1456, 0.4929, 0.8611], ["O", 0.5623, 0.068, 0.9259], ["O", 0.4886, 0.5073, 0.5641], ["O", 0.3229, 0.1483, 0.5619], ["O", 0.6702, 0.7116, 0.6044], ["O", 0.4489, 0.6919, 0.9155], ["O", 0.4923, 0.1814, 0.7989], ["O", 0.362, 0.5445, 0.8215], ["Nb", 0.9069, 0.0692, 0.8831], ["O", 0.1444, 0.3187, 0.9675], ["O", 0.5336, 0.8764, 0.7153], ["Nb", 0.5427, 0.5891, 0.8361], ["O", 0.9889, 0.0087, 0.9679], ["O", 0.9651, 0.7843, 0.606], ["O", 0.8535, 0.1482, 0.8524], ["O", 0.1938, 0.1883, 0.6072], ["O", 0.0847, 0.3693, 0.6132], ["Ge", 0.6561, 0.2225, 0.7847], ["Nb", 0.5066, 0.1775, 0.9463], ["O", 0.6789, 0.3187, 0.5629], ["O", 0.0966, 0.1731, 0.8687], ["O", 0.2743, 0.9529, 0.6131], ["Nb", 0.2093, 0.8493, 0.7488], ["O", 0.8455, 0.1636, 0.9679], ["O", 0.4028, 0.6759, 0.6126], ["O", 0.6394, 0.8019, 0.9688], ["O", 0.5502, 0.9252, 0.8369], ["O", 0.7825, 0.9545, 0.7513], ["O", 0.8097, 0.2235, 0.6067], ["O", 0.6777, 0.6424, 0.9219], ["Nb", 0.0049, 0.2252, 0.5932], ["O", 0.5161, 0.5057, 0.9682], ["Nb", 0.0048, 0.1637, 0.947], ["O", 0.7054, 0.9153, 0.8763], ["O", 0.1642, 0.83, 0.9702], ["O", 0.3641, 0.6821, 0.5618], ["O", 0.4543, 0.2649, 0.9202]]}, "definitions": "The barrier for holes is the channel's valence edge less the insulator's, and that for electrons is the insulator's conduction edge less the channel's. By our own rule, the glass's valence edge passes over one filled level for every 20 anions, which in oxides usually puts it 0.2 to 0.7 eV under the highest, and with nitrogen can put it further. Its conduction edge passes over up to as many empty levels that are spread over fewer than ten atoms.", "run_times": ["r²SCAN and HSE06 on the channel's crystal (8 atoms): 8 s on 16 vCPUs (Intel Xeon).", "melt, quench and vibrations of the glass with PET-MAD, 6 runs (102 atoms): 1,101 to 1,796 s each on 4 vCPUs (AMD EPYC, Intel Xeon).", "r²SCAN relaxation of the glass in the DFT code, 6 runs (102 atoms): 315 to 978 s each on 16 vCPUs (AMD EPYC, Intel Xeon).", "levels of the glass in the DFT code, once with HSE06 and twice with dielectric-dependent PBE0, 6 runs (102 atoms): 487 to 1,802 s each on 16 vCPUs (Intel Xeon).", "melt and quench of the insulator on the channel with PET-MAD, 10 runs (282 atoms): 559 to 1,626 s each on 16 vCPUs (AMD EPYC, Intel Xeon).", "r²SCAN relaxation of the stack in the DFT code, 10 runs (378 atoms): 325 to 1,506 s each on 16 vCPUs (Intel Xeon)."]}